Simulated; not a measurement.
{"formula": "WMoSe4", "space_group": "P-6m2", "property": "point defect", "of": {"defect": "Se on Mo's site"}, "method": {"name": "r²SCAN+rVV10 supercell at one k-point, searched from several starting structures in PBEsol, corrected for its size, and set against HSE06's band edges", "program": "VASP 6.6.1, with our DFT code for the band edges and the permittivity, and pydefect 0.10.1 for the correction", "known_error": "This sort of defect wasn't checked systematically, but donors' levels deeper than 0.1 eV were 0.4 eV from measured ones on average, and anion vacancies' 0.6 eV; formation energies were 0.5 eV off for Schottky and Frenkel pairs, nearly all in halides, and a like calculation of neutral oxygen vacancies was 0.8 eV off."}, "notes": ["Charges from +2 to −2 were calculated, in a supercell of 54 atoms whose images lie 9.9 Å apart. There, at one mean-value k-point, away from Γ, VASP relaxed 18 defect structures with PBEsol, and then, with r²SCAN+rVV10, the best at each charge that the defect held. A relaxation stops, often at its first step in the second functional, once it is predicted to gain under 4 meV more in the first or 8 meV in the second, and that gain is counted. One that runs out of steps may have up to 50 meV left. The size correction (after Kumagai and Oba) uses a static permittivity of 6.6 to 15.5 by axis."], "caution": "Some of these results are doubtful; see the notes after them.", "values": {"host_band_gap_eV": 1.42, "stable_charges": [0, -1, -2], "further_charges_may_be_stable": true, "transition_levels": [{"charges": "0/-1", "above_valence_band_eV": 0.69, "below_conduction_band_eV": 0.72}, {"charges": "-1/-2", "above_valence_band_eV": 1.4, "below_conduction_band_eV": 0.02}], "formation_energy_with_fermi_level_at_valence_band_top_eV": {"+2": 3.41, "+1": 3.17, "0": 3.05, "-1": 3.75, "-2": 5.15}, "formation_energy_with_fermi_level_in_mid_gap_eV": 3.04, "growth_for_these_energies": {"favours_the_defect": "most", "chemical_potentials_from_elements_at_0_K_eV": {"Se": 0.0, "Mo": -2.26}, "in_equilibrium_with": ["elemental Se", "solid W₂MoSe₆ from our own calculations"]}, "opposite_growth": {"chemical_potentials_from_elements_at_0_K_eV": {"Se": -0.93, "Mo": -0.41}, "in_equilibrium_with": ["elemental W", "solid MoSe₂ from the Materials Project"], "adds_to_formation_energy_eV": 2.78}, "unpaired_electrons": {"0": 0, "-1": 1, "-2": 0}, "capture_of_a_carrier": {"charge_before": 0, "captures": "electron", "zero_phonon_line_eV": 0.72, "relaxation_energy_eV": 0.05, "mean_phonon_energy_meV": null, "huang_rhys_factor": null, "classical_barrier_to_nonradiative_capture_eV": null, "emission_peak_if_radiative_eV": 0.68, "emission_width_at_300_K_eV": 0.12}}, "structure": {"cell": {"a": 3.302, "c": 13.122}, "sites": [["W", "1a", 0, 0, 0], ["Mo", "1d", "1/3", "2/3", 0.5], ["Se", "2g", 0, 0, 0.3736], ["Se", "2h", "1/3", "2/3", 0.1269]], "relaxed_in": "r²SCAN+rVV10", "starting_structure": "a calculated one from the Alexandria database"}, "ground_state": {"method": "r²SCAN+rVV10", "program": "our DFT code", "energy_above_hull_meV_per_atom": 1, "magnetic_order": "none"}, "notes_on_the_results": {"notes": ["Aligned by the mean electrostatic potential, HSE06's valence-band top lies 0.20 eV below r²SCAN+rVV10's, and its conduction-band bottom 0.20 eV above r²SCAN+rVV10's, whose gap is 1.02 eV with the supercell's settings. These values leave out spin–orbit coupling, which narrows the ground state's gap by 0.06 eV. Unless it is said below, a deep level stays put while those edges move, so its depth changes by that edge's shift.", "No positive state was found to be stable in the gap (though the crossing (+1/0) lies only 0.12 eV inside the valence band).", "At a charge of 0, it has 4 Se at 2.53 Å and 2 Mo at 2.74 Å, where Mo had 6 Se at 2.53 Å (of which 2 Se are now 3.14 to 3.17 Å away), and lies 0.7 Å off the site. At a charge of −1, with one unpaired electron and 72% of the atoms' spin on two Mo, it has 4 Se at 2.52 Å and 2 Mo at 2.75 Å, where Mo had 6 Se at 2.53 Å (of which 2 Se are now 3.17 Å away), and lies 0.7 Å off the site. At a charge of −2, it has 4 Se at 2.53 Å and 2 Mo at 2.73 to 2.80 Å, where Mo had 6 Se at 2.53 Å (of which 2 Se are now 3.12 to 3.16 Å away), and lies 0.7 Å off the site.", "These energies put the crystal 1 meV per atom above its competing phases of other formulas, which is within the functional's error, so it is taken as level with them, which narrows the chemical potentials' range or fixes them.", "At a charge of 0 the defect can capture an electron from the conduction-band bottom, which frees 0.72 eV. The atoms then move, by 1.0 amu^½ Å in mass-weighted distance, and give 0.05 eV to phonons, so the emission peaks at 0.68 eV. They relax too little within the cell for the phonons' energy to be told from noise, but by a classical estimate the band is 0.12 eV wide at half its height at 300 K. As it came, that energy is 25 meV, for a Huang–Rhys factor of 1.8, which is only for information. The two states' parabolas cross 2.5 eV up, which is the classical barrier to capture without light. Any error in HSE06's gap passes into these energies. With so little relaxation the barrier can't be told from noise either. In our tests in GaN, this method's emission peaks were 0.15 to 0.9 eV too low.", "That near the conduction-band bottom, and at so high a charge, (−1/−2) may not lie in the gap at all, given the error of the correction for the cell's size.", "The charge +1 would be stable if its energy weren't taken to move with the valence-band top from r²SCAN to HSE06. In our runs HSE06 gave about two thirds of such defects a positive charge, so any level near that band may be wrong, and +1 may be stable.", "At a charge of +2 and +1, where it isn't stable, the last carriers may be the band's own, which only so small a cell holds near the defect. The level (−1/−2) lies inside r²SCAN's own conduction band, and would leave the gap if it moved with that edge to HSE06's. Only the nearest neighbours are listed, so longer bonds may be left out.", "The remaining notes are on the crystal's structure and ground state.", "At its size, the gap in r²SCAN+rVV10 is typically 20 to 40% too narrow, by our tests, and can be under half the real one."]}, "run_times": {"this_property": ["Our DFT code, r²SCAN single point, 2 runs (6 atoms): 7 s (98 k-points) and 10 s (363 k-points) on 4 vCPUs (AMD EPYC).", "Our DFT code, r²SCAN single point with band energies, 3 runs (6 atoms): from 7 s (98 k-points, bands at 70 k-points) to 16 s (98 k-points, bands at 18 k-points) on 4 vCPUs, summing to 30 s.", "Our DFT code, HSE06 single point with band energies (6 atoms, 128 k-points, bands at 2 k-points): 35 s on 16 vCPUs (AMD EPYC).", "Our DFT code, r²SCAN DFPT Γ-point phonons, permittivity and Born charges with their ground state (6 atoms, 300 k-points, further k-points of its own for the field's response): 34 s on 16 vCPUs (AMD EPYC).", "pydefect, finite-size charge corrections, 18 runs: 2 to 3 s each on 4 vCPUs (AMD EPYC), summing to 51 s.", "Its runs, timed or not, include those on the perfect crystal, and any on an element, but not those behind its hull of competing phases."]}}